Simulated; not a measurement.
{"formula": "CsTlAg2Br6", "space_group": "R3", "property": "band gap", "method": {"name": "HSE06, without phonons or spin–orbit coupling, but for the values that name the coupling", "program": "dft", "known_error": "In our tests on 80 compounds of Cu or Ag, HSE06 missed the measured gap by 0.35 eV on average, and was usually too narrow."}, "notes": ["HSE06's band edges were sought on its k-mesh, at points where the ground state's bands lie at or near their edges, and where its own levels pointed to a narrower gap. So a place that symmetry doesn't fix is usually taken from those bands, and is only rough.", "The change that spin–orbit coupling makes to the gap is from HSE06 made self-consistent with it.", "In our tests on five halides of Tl or Pb, HSE06's gap with the coupling was 0.4 to 1.0 eV narrower than the measured one.", "Coordinates of k are in the reciprocal axes of the conventional cell."], "values": {"band_gap_eV": 1.07, "gap_type": "indirect", "valence_top_at": "near k = (0, 0.02, 0.54)", "conduction_bottom_at": "Γ", "least_direct_gap_eV": 1.13, "least_direct_gap_at": "near k = (0, 0, 0.21)", "band_gap_with_spin_orbit_eV": 1.04, "least_direct_gap_with_spin_orbit_eV": 1.1}, "structure": {"cell": {"a": 7.308, "c": 20.288}, "sites": [["Cs", "3a", 0, 0, 0], ["Tl", "3a", 0, 0, 0.452], ["Ag", "3a", 0, 0, 0.2656], ["Ag", "3a", 0, 0, 0.7934], ["Br", "9b", 0.003, 0.3478, 0.8569], ["Br", "9b", 0.0009, 0.5365, 0.0294]], "relaxed_in": "r²SCAN+rVV10", "starting_structure": "a calculated one from the Alexandria database"}, "ground_state": {"method": "r²SCAN+rVV10", "program": "dft", "energy_above_hull_meV_per_atom": 60, "band_gap_eV": 0.36, "band_gap_with_spin_orbit_eV": 0.35, "magnetic_order": "none"}, "notes_on_the_results": {"notes": ["At their nearest, the two edges' k-points lie 0.17 Å⁻¹ apart.", "The coupling changes the ground state's gap by at most a third, and on average narrows its direct gaps by under a third of the least one, so the bands are taken not to be inverted by it."]}, "run_times": {"this_property": ["HSE06 single point with band energies, 3 runs (10 atoms): from 17 s (3×3×3 k-mesh, bands at 6 k-points) to 2.0 min (4×4×4 k-mesh, bands at 3 k-points) on 16 vCPUs, summing to 3.3 min.", "HSE06+SOC single point with band energies (10 atoms, 50 k-points, bands at 3 k-points): 4.3 min on 32 vCPUs (Intel Xeon).", "Together these used 3.2 vCPU-hours."]}}